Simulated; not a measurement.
{"formula": "Mg2CuGa2", "space_group": "C2/m", "property": "electric field gradients and quadrupole couplings", "method": {"name": "r²SCAN", "program": "dft", "known_error": "In our tests on 74 crystals, 83 quadrupole couplings of various elements lay typically 10% from the measured ones, and within 25% four times in five, though small ones can be far off."}, "notes": ["The gradients are for atoms at rest. Vzz is the tensor's principal value of largest size. A coupling is the size of eQVzz/h, for the isotope's tabulated quadrupole moment Q (Stone, IAEA, INDC(NDS)-0833, 2021). A site's number counts its element's sites in the structure's order."], "caution": "Some of these results are doubtful; see the notes after them.", "structure": {"cell": {"a": 9.713, "b": 4.171, "c": 9.633, "beta": 116.02}, "sites": [["Mg", "4i", 0.0065, 0, 0.3304], ["Mg", "4i", 0.1832, 0, 0.1047], ["Cu", "4i", 0.2801, 0, 0.6574], ["Ga", "4i", 0.3514, 0, 0.4329], ["Ga", "4i", 0.4737, 0, 0.1173]], "relaxed_in": "r²SCAN", "starting_structure": "a calculated one from the Alexandria database"}, "values": {"sites": {"Mg1": {"Vzz_1e21_V_per_m2": 0.61, "asymmetry": 0.51, "isotope": "25Mg", "quadrupole_coupling_size_MHz": 2.92, "highest_NQR_line_MHz": 0.837}, "Mg2": {"Vzz_1e21_V_per_m2": 0.48, "asymmetry": 0.79, "isotope": "25Mg", "quadrupole_coupling_size_MHz": 2.33, "highest_NQR_line_MHz": 0.637}, "Cu": {"Vzz_1e21_V_per_m2": 2.27, "asymmetry": 0.35, "Vzz_axis": "towards a neighbouring Ga", "isotope": "63Cu", "quadrupole_coupling_size_MHz": 12.1, "highest_NQR_line_MHz": 6.16}, "Ga1": {"Vzz_1e21_V_per_m2": 5.48, "asymmetry": 0.93, "isotope": "69Ga", "quadrupole_coupling_size_MHz": 22.7, "highest_NQR_line_MHz": 12.8}, "Ga2": {"Vzz_1e21_V_per_m2": -2.94, "asymmetry": 0.87, "isotope": "69Ga", "quadrupole_coupling_size_MHz": 12.2, "highest_NQR_line_MHz": 6.81}}}, "ground_state": {"method": "r²SCAN", "program": "dft", "energy_above_hull_meV_per_atom": 39, "magnetic_order": "none"}, "notes_on_the_results": {"notes": ["By Löwdin's projections, Cu's d orbitals hold 9.74 electrons, and dxy + dx²−y² − (dxz + dyz)/2 − dz² is −0.03, with z along the axis of Vzz. These counts move charge from anions to cations, so they compare only between sites with like neighbours, and to about 0.03 electron. A positive imbalance makes Vzz more positive, but uneven p orbitals, which aren't counted, often outweigh it.", "At Mg1, Mg2, Ga1 and Ga2, a coarser mesh of k-points may change the gradient by up to a quarter, or by 0.04 × 10²¹ V/m² where it is small.", "Where the asymmetry is near 1, Vzz's sign and axis say little."]}, "run_times": {"this_property": ["r²SCAN single point with electric field gradients, 2 runs (10 atoms): 19 s (1,024 k-points) and 36 s (2,400 k-points) on 16 vCPUs (AMD EPYC).", "r²SCAN single point (10 atoms, 540 k-points): 18 s on 16 vCPUs (AMD EPYC).", "Together these used 19 vCPU-minutes."]}}